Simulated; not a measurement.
{"formula": "La3CuAl", "space_group": "C2/m", "property": "orbital make-up of the electronic states", "method": {"name": "r²SCAN, with Löwdin's projections of the states", "program": "our DFT code", "known_error": "In our tests on 61 crystals, our DFT code and VASP agreed within 0.05 eV on a centre and 1 point on a share nine times in ten, but another choice of orbitals often changes a share by 10 to 60% of itself, and typically moves a centre by 0.1 eV, or by 0.3 for an early metal's d and 0.7 for a metal's p."}, "notes": ["Our DFT code projects the states on free atoms' orbitals, made orthogonal by Löwdin's method, and our own script averages over energy, so counts and shares are approximate.", "A shell's centre is the mean energy of the middle 80% of its filled states, over all its element's atoms, and its marks are the means around their 10% and 90% points. Its count includes its share of the bonds, so a formally empty shell has one too.", "Energies are from the Fermi level, and states are counted down to −12 eV, or −17 for La 5d and Al 3p. A shell may have gaps between its marks, so its centre is a mean and needn't be a level. Weight in a distant band can pull a mark far out, and the centre too.", "Densities of states are of both spins, and are converged to about 5%, except beside narrow peaks and in dips. Those at the Fermi level are averaged over about 0.1 eV, so beside a steep edge they take in its tail.", "The rest of the states lies in shells that aren't named, such as most elements' outer s, or in no orbital, as between the atoms. Most metals' empty p shells aren't projected on, so their neighbours' counts and shares take in part of that weight.", "The d shell of La is wide enough to take in part of the neighbours' states, so its weight in the filled states and at the Fermi level can be too high.", "The f shell of La is empty in the free atom, so its count is mixed in from other states, and its weight in the filled states and at the Fermi level depends much on the projection."], "values": {"filled_shells": {"La 5d": {"electrons_per_atom": 2.3, "centre_eV": -1.34, "lower_mark_eV": -3.8, "upper_mark_eV": -0.2}, "La 4f": {"electrons_per_atom": 0.1, "centre_eV": -1.08, "lower_mark_eV": -3.4, "upper_mark_eV": -0.1}, "Cu 3d": {"electrons_per_atom": 9.7, "centre_eV": -3.22, "lower_mark_eV": -3.5, "upper_mark_eV": -2.7}, "Al 3p": {"electrons_per_atom": 2.1, "centre_eV": -1.41, "lower_mark_eV": -3.6, "upper_mark_eV": -0.4}}, "states_at_the_fermi_level_per_eV_per_atom": 0.85, "mean_states_per_eV_per_atom_in_ranges_from_the_fermi_level": {"−1.5 to 0 eV": 0.94, "−0.3 to 0 eV": 0.86, "0 to 0.3 eV": 0.82, "0 to 1.5 eV": 1.04}, "shares_at_the_fermi_level_percent": {"La 5d": 67, "Al 3p": 9, "La 4f": 7, "Cu 3d": 2, "the rest": 15}, "states_at_the_fermi_level_per_eV_per_atom_of_its_element": {"La 5d": 0.94, "La 4f": 0.11, "Cu 3d": 0.073, "Al 3p": 0.38}}, "structure": {"cell": {"a": 11.842, "b": 5.013, "c": 9.7, "beta": 102}, "sites": [["La", "4i", 0.0409, 0, 0.3274], ["La", "4i", 0.2688, 0, 0.6927], ["La", "4i", 0.3736, 0, 0.0794], ["Cu", "4i", 0.1038, 0, 0.058], ["Al", "4i", 0.3934, 0, 0.4208]], "relaxed_in": "r²SCAN", "starting_structure": "a calculated one from the Alexandria database"}, "ground_state": {"method": "r²SCAN", "program": "our DFT code", "energy_above_hull_meV_per_atom": 34, "magnetic_order": "none"}, "notes_on_the_results": {"notes": ["Within 1.5 eV of the Fermi level the density of states, per eV and atom and averaged over about 0.1 eV, is highest (1.63) at the upper end of that range. Within 1.5 eV of the Fermi level it is lowest (0.63) at −1.30 eV."]}, "run_times": {"this_property": ["Our DFT code, r²SCAN single point with density of states (10 atoms, 256 k-points, 1,372-point k-mesh for the density of states): 52 s on 16 vCPUs (AMD EPYC)."]}}